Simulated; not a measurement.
{"formula": "Cs2CdSn", "space_group": "Cmcm", "property": "orbital make-up of the electronic states", "method": {"name": "r²SCAN, with Löwdin's projections of the states", "program": "our DFT code", "known_error": "In our tests on 61 crystals, our DFT code and VASP agreed within 0.05 eV on a centre and 1 point on a share nine times in ten, but another choice of orbitals often changes a share by 10 to 60% of itself, and typically moves a centre by 0.1 eV, or by 0.3 for an early metal's d and 0.7 for a metal's p."}, "notes": ["Our DFT code projects the states on free atoms' orbitals, made orthogonal by Löwdin's method, and our own script averages over energy, so counts and shares are approximate.", "A shell's centre is the mean energy of the middle 80% of its filled states, over all its element's atoms, and its marks are the means around their 10% and 90% points. Its count includes its share of the bonds, so a formally empty shell has one too.", "In our tests against measurement (in arXiv:1505.05245 and arXiv:2007.11150), r²SCAN put the d states of Zn and Cd 1.6 to 3.2 eV too high.", "Energies are from the valence-band top, and states are counted down to −17 eV. A shell may have gaps between its marks, so its centre is a mean and needn't be a level. Weight in a distant band can pull a mark far out, and the centre too.", "The shares of the highest filled and the lowest empty state are means over any states that are degenerate with them. Those within 0.3 eV can differ, since a flatter band nearby can outweigh that state.", "The empty d shell of Cs isn't projected on, so the other atoms' shares take in part of that weight.", "These states are calculated without spin–orbit coupling, which would split Cs 5p and Sn 5p."], "caution": "Some of these results are doubtful; see the notes after them.", "structure": {"cell": {"a": 12.085, "b": 8.813, "c": 7.034}, "sites": [["Cs", "8g", 0.1674, 0.3516, 0.25], ["Cd", "4a", 0, 0, 0], ["Sn", "4c", 0, 0.757, 0.25]], "relaxed_in": "r²SCAN", "starting_structure": "a calculated one from the Open Quantum Materials Database"}, "values": {"filled_shells": {"Cs 5p": {"electrons_per_atom": 6.0, "centre_eV": -10.24, "lower_mark_eV": -10.5, "upper_mark_eV": -9.9}, "Cd 4d": {"electrons_per_atom": 10.0, "centre_eV": -8.86, "lower_mark_eV": -9.2, "upper_mark_eV": -8.7}, "Sn 5s": {"electrons_per_atom": 1.7, "centre_eV": -6.27, "lower_mark_eV": -7.9, "upper_mark_eV": -3.3}, "Sn 5p": {"electrons_per_atom": 3.9, "centre_eV": -0.98, "lower_mark_eV": -3.2, "upper_mark_eV": -0.2}}, "shares_within_0.3_eV_of_the_valence_band_top_percent": {"Sn 5p": 77, "Cd 4d": 1, "the rest": 22}, "shares_within_0.3_eV_of_the_conduction_band_bottom_percent": {"Sn 5p": 17, "the rest": 83}, "shares_of_the_highest_filled_state_percent": {"Sn 5p": 79, "Cd 4d": 1, "the rest": 20}, "shares_of_the_lowest_empty_state_percent": {"Sn 5p": 14, "the rest": 86}}, "ground_state": {"method": "r²SCAN", "program": "our DFT code", "energy_above_hull_meV_per_atom": 0, "magnetic_order": "none"}, "notes_on_the_results": {"notes": ["The highest energy at which Cs 5p holds most of the states is −9.90 eV, and the next band begins 0.40 eV above that.", "The rest of the states lies in shells that aren't named, such as most elements' outer s, or in no orbital, as between the atoms. At the conduction-band bottom it is so large that the named shells are a poor description. Most metals' empty p shells aren't projected on, so their neighbours' counts and shares take in part of that weight.", "The remaining notes are on the crystal's structure and ground state.", "In r²SCAN, a gap as narrow as this crystal's is often half the real one, or less."]}, "run_times": {"this_property": ["Our DFT code, r²SCAN single point with density of states (8 atoms, 4×4×4 k-mesh, 8×8×8 k-mesh for the density of states): 19 s on 16 vCPUs (AMD EPYC)."]}}